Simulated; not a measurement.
{"formula": "Na2USnTe4", "space_group": "P2/m", "property": "electric field gradients and quadrupole couplings", "method": {"name": "r²SCAN+rVV10", "program": "dft", "known_error": "In our tests on 74 crystals, none a known magnet or with a U, 83 quadrupole couplings lay typically 10% from the measured ones, but small ones can be far off, and in four salts with nearly degenerate d orbitals Fe's Mössbauer splittings were mostly 1.6 to 3 times too large."}, "notes": ["The gradients are for atoms at rest. Vzz is the tensor's principal value of largest size. A coupling is the size of eQVzz/h, for the isotope's tabulated quadrupole moment Q (Stone, IAEA, INDC(NDS)-0833, 2021). A site's number counts its element's sites in the structure's order.", "Spin–orbit coupling is left out, which can move the gradients at and beside U, Sn and Te. In our tests it moved some heavy elements' by next to nothing, and Bi's in Bi₂Se₃ by over half.", "The gradients are those of the magnetic state, whose order, uneven filling of the orbitals or slight distortion can give a site a gradient or an asymmetry that the structure's symmetry forbids. Where it makes a site's atoms differ, the largest is given. An NQR line leaves out the hyperfine field of that order, which would split it.", "The remaining notes are on the crystal's structure and ground state.", "A partly filled 5f shell has several states in r²SCAN, and a calculation can end in one that is up to 0.1 eV per atom above the lowest, with another gap and another ranking of the magnetic orders.", "The ground state's moments on uranium are the spins alone, without the orbital moments that spin–orbit coupling brings. The real moments on uranium, and their order, may be quite different, or they may vanish.", "Spin–orbit coupling, which is left out, splits the 5f bands of uranium, and may change the band gap markedly.", "r²SCAN+rVV10 can choose the wrong magnetic order, or give one to a crystal that really has none."], "caution": "Some of these results are doubtful; see the notes after them.", "values": {"sites": {"Na1": {"Vzz_1e21_V_per_m2": 0.117, "asymmetry": 0.89, "Vzz_axis": "at 31° to its shortest bond (to Te)", "isotope": "23Na", "quadrupole_coupling_size_MHz": 0.295, "highest_NQR_line_MHz": 0.166}, "Na2": {"Vzz_1e21_V_per_m2": -0.095, "asymmetry": 0.72, "Vzz_axis": "at 45° to its shortest bond (to Te)", "isotope": "23Na", "quadrupole_coupling_size_MHz": 0.239, "highest_NQR_line_MHz": 0.13}, "U": {"Vzz_1e21_V_per_m2": null}, "Sn": {"Vzz_1e21_V_per_m2": 2.25, "asymmetry": 0.33}, "Te1": {"Vzz_1e21_V_per_m2": 11.9, "asymmetry": 0.1}, "Te2": {"Vzz_1e21_V_per_m2": -12.6, "asymmetry": 0.21}}}, "structure": {"cell": {"a": 7.696, "b": 4.487, "c": 7.865, "beta": 109.11}, "sites": [["Na", "1a", 0, 0, 0], ["Na", "1f", 0, 0.5, 0.5], ["U", "1e", 0.5, 0.5, 0], ["Sn", "1g", 0.5, 0, 0.5], ["Te", "2m", 0.2641, 0, 0.7595], ["Te", "2n", 0.2654, 0.5, 0.2428]], "relaxed_in": "r²SCAN+rVV10", "starting_structure": "a calculated one from the Alexandria database"}, "ground_state": {"method": "r²SCAN+rVV10", "program": "dft", "energy_above_hull_meV_per_atom": 12, "magnetic_order": "ferromagnetic", "kind_of_order_is_decided_in_this_method": false}, "notes_on_the_results": {"notes": ["In 10²¹ V/m², Vzz comes out as −10.7 (asymmetry 0.71) at U. That isn't given as a value, since the f shell may be partly filled, and this calculation can't be relied on for which of its orbitals are filled.", "Where the asymmetry is near 1, Vzz's sign and axis say little.", "The remaining notes are on the crystal's structure and ground state.", "The magnetic order is undecided, since the states that were compared may fill their orbitals differently.", "In r²SCAN+rVV10, a gap as narrow as this crystal's is often half the real one, or less."]}, "run_times": {"this_property": ["r²SCAN+rVV10 single point with electric field gradients (8 atoms, 168 k-points, spin-polarised): 3.0 min on 16 vCPUs (Intel Xeon)."]}}